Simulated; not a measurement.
{"formula": "C13H10CuN2O6", "space_group": "P-1", "property": "electric field gradients and quadrupole couplings", "method": {"name": "r²SCAN+rVV10", "program": "dft", "known_error": "In our tests on 74 crystals, none a known magnet or with a U, 83 quadrupole couplings lay typically 10% from the measured ones, but small ones can be far off, and in four salts with nearly degenerate d orbitals Fe's Mössbauer splittings were mostly 1.6 to 3 times too large."}, "notes": ["The gradients are for atoms at rest. Vzz is the tensor's principal value of largest size. A coupling is the size of eQVzz/h, for the isotope's tabulated quadrupole moment Q (Stone, IAEA, INDC(NDS)-0833, 2021). A site's number counts its element's sites in the structure's order.", "The gradients are those of the magnetic state, whose order, uneven filling of the orbitals or slight distortion can give a site a gradient or an asymmetry that the structure's symmetry forbids. Where it makes a site's atoms differ, the largest is given. An NQR line leaves out the hyperfine field of that order, which would split it.", "Our tests had no ²H, and no ¹⁴N in a molecule. Where water or a CH₃, NH₃ or NH₄ group turns, a measured coupling is an average, and can be far smaller.", "The remaining notes are on the crystal's structure and ground state.", "r²SCAN binds monovalent Cu in oxides too weakly against divalent Cu and the metal, by about 0.1 eV for each Cu atom in our test against measurement. So it makes Cu₂O unstable against CuO and Cu, though the real one is stable.", "Without a U, the gap in r²SCAN+rVV10 of a compound with moments on an open d shell can be several times too narrow.", "r²SCAN+rVV10 can choose the wrong magnetic order, or give one to a crystal that really has none."], "caution": "Some of these results are doubtful; see the notes after them.", "structure": {"cell": {"a": 8.257, "b": 9.179, "c": 9.437, "alpha": 117.89, "beta": 107.68, "gamma": 94.57}, "sites": [["N", "2i", 0.1577, 0.3916, 0.2873], ["N", "2i", 0.2558, 0.1233, 0.1186], ["H", "2i", 0.0047, 0.1189, 0.7607], ["H", "2i", 0.0776, 0.3231, 0.5976], ["H", "2i", 0.1396, 0.7188, 0.1055], ["H", "2i", 0.1437, 0.8856, 0.627], ["H", "2i", 0.1811, 0.5836, 0.5259], ["H", "2i", 0.2345, 0.4766, 0.9204], ["H", "2i", 0.2742, 0.0554, 0.4969], ["H", "2i", 0.3369, 0.7942, 0.8147], ["H", "2i", 0.4069, 0.9594, 0.1338], ["H", "2i", 0.4809, 0.3206, 0.905], ["Cu", "2i", 0.3477, 0.2984, 0.3692], ["C", "2i", 0.0356, 0.427, 0.6817], ["C", "2i", 0.0687, 0.6473, 0.9656], ["C", "2i", 0.0732, 0.3078, 0.1126], ["C", "2i", 0.094, 0.0799, 0.8387], ["C", "2i", 0.1055, 0.5213, 0.3877], ["C", "2i", 0.1234, 0.5126, 0.8608], ["C", "2i", 0.1402, 0.1654, 0.0173], ["C", "2i", 0.1686, 0.9477, 0.7642], ["C", "2i", 0.2785, 0.8987, 0.8681], ["C", "2i", 0.3198, 0.9904, 0.0461], ["C", "2i", 0.4207, 0.8045, 0.4323], ["C", "2i", 0.4612, 0.2632, 0.6733], ["C", "2i", 0.4805, 0.4548, 0.7332], ["O", "2i", 0.2821, 0.179, 0.5572], ["O", "2i", 0.2961, 0.8569, 0.3786], ["O", "2i", 0.4267, 0.4874, 0.6115], ["O", "2i", 0.4626, 0.8007, 0.5715], ["O", "2i", 0.453, 0.436, 0.1106], ["O", "2i", 0.49, 0.7625, 0.1893]], "relaxed_in": "r²SCAN+rVV10", "starting_structure": "a measured one from the Crystallography Open Database"}, "values": {"sites": {"N1": {"Vzz_1e21_V_per_m2": -5.52, "asymmetry": 0.04, "isotope": "14N", "quadrupole_coupling_size_MHz": 2.73, "highest_NQR_line_MHz": 2.07}, "N2": {"Vzz_1e21_V_per_m2": -5.5, "asymmetry": 0.02, "isotope": "14N", "quadrupole_coupling_size_MHz": 2.72, "highest_NQR_line_MHz": 2.05}, "H1": {"Vzz_1e21_V_per_m2": 2.82, "asymmetry": 0.07, "isotope": "2H", "quadrupole_coupling_size_MHz": 0.195, "highest_NQR_line_MHz": 0.15}, "H2": {"Vzz_1e21_V_per_m2": 2.76, "asymmetry": 0.05, "isotope": "2H", "quadrupole_coupling_size_MHz": 0.19, "highest_NQR_line_MHz": 0.145}, "H3": {"Vzz_1e21_V_per_m2": 2.64, "asymmetry": 0.07, "isotope": "2H", "quadrupole_coupling_size_MHz": 0.182, "highest_NQR_line_MHz": 0.14}, "H4": {"Vzz_1e21_V_per_m2": 2.84, "asymmetry": 0.04, "isotope": "2H", "quadrupole_coupling_size_MHz": 0.196, "highest_NQR_line_MHz": 0.149}, "H5": {"Vzz_1e21_V_per_m2": 2.82, "asymmetry": 0.07, "isotope": "2H", "quadrupole_coupling_size_MHz": 0.195, "highest_NQR_line_MHz": 0.149}, "H6": {"Vzz_1e21_V_per_m2": 2.71, "asymmetry": 0.04, "isotope": "2H", "quadrupole_coupling_size_MHz": 0.187, "highest_NQR_line_MHz": 0.142}, "H7": {"Vzz_1e21_V_per_m2": 3.09, "asymmetry": 0.19, "isotope": "2H", "quadrupole_coupling_size_MHz": 0.214, "highest_NQR_line_MHz": 0.171}, "H8": {"Vzz_1e21_V_per_m2": 2.8, "asymmetry": 0.05, "isotope": "2H", "quadrupole_coupling_size_MHz": 0.194, "highest_NQR_line_MHz": 0.148}, "H9": {"Vzz_1e21_V_per_m2": 2.63, "asymmetry": 0.07, "isotope": "2H", "quadrupole_coupling_size_MHz": 0.181, "highest_NQR_line_MHz": 0.139}, "H10": {"Vzz_1e21_V_per_m2": 3.59, "asymmetry": 0.15, "isotope": "2H", "quadrupole_coupling_size_MHz": 0.248, "highest_NQR_line_MHz": 0.195}, "Cu": {"Vzz_1e21_V_per_m2": -7.92, "asymmetry": 0.05, "Vzz_axis": "at 86° to its shortest bond (to O)", "isotope": "63Cu", "quadrupole_coupling_size_MHz": 42.1, "highest_NQR_line_MHz": 21.1}, "C1": {"Vzz_1e21_V_per_m2": 3.24, "asymmetry": 0.14}, "C2": {"Vzz_1e21_V_per_m2": 3.4, "asymmetry": 0.27}, "C3": {"Vzz_1e21_V_per_m2": -2.39, "asymmetry": 0.87}, "C4": {"Vzz_1e21_V_per_m2": 2.92, "asymmetry": 0.15}, "C5": {"Vzz_1e21_V_per_m2": 3.21, "asymmetry": 0.89}, "C6": {"Vzz_1e21_V_per_m2": 4.18, "asymmetry": 0.08}, "C7": {"Vzz_1e21_V_per_m2": -2.31, "asymmetry": 0.98}, "C8": {"Vzz_1e21_V_per_m2": 4.0, "asymmetry": 0.04}, "C9": {"Vzz_1e21_V_per_m2": 3.07, "asymmetry": 0.06}, "C10": {"Vzz_1e21_V_per_m2": 3.56, "asymmetry": 0.9}, "C11": {"Vzz_1e21_V_per_m2": 3.69, "asymmetry": 0.33}, "C12": {"Vzz_1e21_V_per_m2": -2.88, "asymmetry": 0.82}, "C13": {"Vzz_1e21_V_per_m2": 3.69, "asymmetry": 0.41}, "O1": {"Vzz_1e21_V_per_m2": 15.5, "asymmetry": 0.96, "isotope": "17O", "quadrupole_coupling_size_MHz": 9.58, "highest_NQR_line_MHz": 2.55}, "O2": {"Vzz_1e21_V_per_m2": -14.0, "asymmetry": 0.34, "isotope": "17O", "quadrupole_coupling_size_MHz": 8.65, "highest_NQR_line_MHz": 2.54}, "O3": {"Vzz_1e21_V_per_m2": 9.74, "asymmetry": 0.69, "isotope": "17O", "quadrupole_coupling_size_MHz": 6.03, "highest_NQR_line_MHz": 1.68}, "O4": {"Vzz_1e21_V_per_m2": 9.82, "asymmetry": 0.75, "isotope": "17O", "quadrupole_coupling_size_MHz": 6.08, "highest_NQR_line_MHz": 1.67}, "O5": {"Vzz_1e21_V_per_m2": -14.3, "asymmetry": 0.24, "isotope": "17O", "quadrupole_coupling_size_MHz": 8.85, "highest_NQR_line_MHz": 2.62}, "O6": {"Vzz_1e21_V_per_m2": 16.1, "asymmetry": 0.92, "isotope": "17O", "quadrupole_coupling_size_MHz": 9.95, "highest_NQR_line_MHz": 2.66}}}, "ground_state": {"method": "r²SCAN+rVV10", "program": "dft", "energy_above_hull_meV_per_atom": 223, "magnetic_order": "ferromagnetic", "kind_of_order_is_decided_in_this_method": false}, "notes_on_the_results": {"notes": ["By Löwdin's projections, Cu's d orbitals hold 9.31 electrons, and dxy + dx²−y² − (dxz + dyz)/2 − dz² is −0.56, with z along the axis of Vzz. These counts move charge from anions to cations, so they compare only between sites with like neighbours, and to about 0.03 electron. A positive imbalance makes Vzz more positive, but uneven p orbitals, which aren't counted, often outweigh it.", "Where the asymmetry is near 1, Vzz's sign and axis say little.", "The remaining notes are on the crystal's structure and ground state.", "Its volume ends 7% smaller than in the measured structure from which it began. The calculation leaves out thermal and zero-point expansion.", "The magnetic order is undecided, since the lowest states are too close to rank with confidence."]}, "run_times": {"this_property": ["r²SCAN+rVV10 single point with electric field gradients (64 atoms, 64 k-points, spin-polarised): 2.8 min on 16 vCPUs (Intel Xeon).", "r²SCAN+rVV10 single point (64 atoms, 64 k-points, spin-polarised): 87 s on 16 vCPUs (AMD EPYC).", "Together these used 67 vCPU-minutes."]}}